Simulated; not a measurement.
{"material": "amorphous SiO₂/largely crystalline HfO₂ with an oxide layer of 75% V and 25% Be", "family": "dipole layers between amorphous silica and largely crystalline hafnia", "design": {"dopant": "Be", "codopant": "V", "share": 75}, "added_cations_1e14_per_cm2": {"Be": 1.81, "V": 5.44}, "method": "Learned potentials made this structure. NEP89 quenched the two films, and PET-MAD relaxed them, and then, with every mass set to 25 u, melted the middle of the stack at 5000 K, held it at 3200 K for 4.5 ps, cooled it to 1400 K in 9 ps and then to 100 K, and relaxed it. r²SCAN at 500 eV (PAW, Γ point, dipole correction) then relaxed it for up to 12 steps, towards 0.12 eV/Å. Atoms tagged 0 stayed where the potentials put them, and those tagged 2 moved as one body. The undoped stacks' and crystalline oxides' values were calculated beforehand in the DFT code, with the same PAW files. A threshold shift is the vacuum step of a blank, which is the same stack with a layer of HfO₂, less this stack's.", "check_against_measurements": "This method missed its check: for six elements, differences between mean shifts were 0.32 V off, where 0.25 was allowed and predicting no change gives 0.44. That supports a large change's direction, and not its size. The other quantities are unchecked. No measured shift was compared for Be. No measured shift was compared for V.", "limits": "There is no silicon channel, gate metal or fixed charge, and the layer was put at the interface by hand. The potentials have no explicit long-range electrostatics. PET-MAD's energies favour large dipoles more than r²SCAN's do, so it probably exaggerates differences between layers. The slab's free faces can set its gap. The melt's height is fixed by an assumed volume for each oxide, which the added thickness mostly repeats.", "note": "This is one small glass. Its step scatters from glass to glass by 0.6 to 1.2 V, depending on the layer, so only the mean of many is a prediction. A state's shares are as the DFT code divides it among the atoms, and another division would give other shares.", "zero_of_the_shifts": "The blank only adds HfO₂ to HfO₂, which should shift nothing, yet its vacuum step lies 0.26 ± 0.05 V from that of the stack with no layer, for an unknown cause. So the zero of these shifts is unsure by about that much, and those from the blank were mostly more negative than the measured ones.", "threshold_shift_of_all_cells_V": {"mean": 0.0, "standard_error": 0.072, "cells": 127, "mean_from_the_stack_with_no_layer": 0.265}, "r2SCAN": {"vacuum_step_hafnia_less_silica_eV": -1.311, "slab_gap_eV": 1.99, "highest_filled_state_shares": {"O": 0.95, "Si": 0.0, "Hf": 0.04, "Be": 0.0, "V": 0.0}, "lowest_empty_state_shares": {"O": 0.22, "Si": 0.0, "Hf": 0.03, "Be": 0.0, "V": 0.76}, "threshold_shift_V": -0.278, "largest_force_left_eV_per_angstrom": 0.216, "dopants": {"Be": {"effective_coordination_number": 2.9, "oxygen_bond_angstrom": 1.589, "share_of_its_oxygens_on_Si": 0.0, "share_of_its_oxygens_on_Hf": 0.8}, "V": {"effective_coordination_number": 4.01, "oxygen_bond_angstrom": 1.756, "share_of_its_oxygens_on_Si": 0.05, "share_of_its_oxygens_on_Hf": 0.64}}, "Si_O_Si_bridges": 47, "oxygens_on_one_Si": 2, "O_O_bonds": 0}, "structure_from_the_learned_potentials": {"cell_angstrom": [10.5, 10.5, 29.0], "elements": "O Si O O Si O O O O O O O Si Si O O Si Si O O Si O O O O O O Si Si O Si Si O Si Si Si O Si O O O Si Si O O O O O Si Si O O Si Si O O O O O O Si O O O O Si O O O O Si O O O O Hf O O Hf O O O O O O O Hf O O O O O O Hf O O O O Hf O O O Hf Hf O O Hf Hf O O O O O O O O Hf O Hf O Hf Hf O Hf O Hf O Hf O Hf Hf O Hf O O Hf O Hf Hf O O Hf O Hf O O Be V O V O O O Be O V O O O O V O O O O O O V V", "tags": "1110101000100111000001001001111110110001010111110001001000010100101100101222221122111122212121221122121111222111111212221222212121112121222112111111111111111111111111111", "positions_angstrom": [[2.364, 5.248, 10.012], [1.632, 7.786, 11.885], [10.41, 1.627, 10.538], [10.174, 3.996, 5.055], [6.314, 1.897, 11.518], [6.128, 1.006, 5.532], [5.741, 1.758, 9.997], [4.032, 7.667, 8.156], [0.287, 7.834, 7.37], [8.171, 8.088, 7.72], [6.074, 0.387, 12.041], [9.475, 1.37, 5.446], [5.433, 10.312, 6.427], [3.212, 4.061, 9.311], [9.768, 8.464, 9.701], [8.814, 10.202, 11.385], [9.619, 8.668, 8.12], [2.504, 10.096, 6.688], [2.319, 4.42, 5.433], [2.261, 8.677, 5.886], [0.765, 8.012, 5.826], [6.8, 7.063, 9.735], [1.303, 0.606, 6.315], [10.314, 9.224, 5.215], [8.243, 7.614, 11.774], [5.412, 8.695, 6.109], [7.575, 3.194, 5.356], [2.081, 5.006, 11.605], [4.969, 9.725, 11.756], [4.645, 4.168, 10.086], [6.717, 7.162, 11.351], [8.866, 1.145, 10.668], [10.279, 4.039, 9.596], [4.936, 7.294, 6.852], [4.993, 4.532, 11.644], [0.778, 2.975, 10.325], [6.409, 2.52, 7.659], [6.594, 1.3, 8.72], [6.242, 6.45, 7.299], [2.204, 2.758, 9.518], [8.523, 5.543, 8.278], [9.365, 8.695, 11.26], [10.264, 0.127, 6.099], [8.116, 1.056, 9.224], [1.236, 3.62, 11.759], [2.562, 7.886, 13.192], [6.114, 5.709, 11.824], [5.697, 8.281, 11.95], [9.132, 2.937, 5.763], [0.816, 5.0, 5.687], [6.099, 10.469, 7.91], [2.351, 8.094, 10.419], [6.217, 2.586, 6.034], [9.75, 4.507, 8.152], [1.14, 6.23, 11.997], [9.269, 3.171, 7.367], [0.504, 5.069, 7.285], [4.152, 6.164, 5.975], [0.719, 6.55, 5.122], [4.366, 9.616, 10.228], [3.755, 4.588, 6.206], [3.554, 4.929, 12.332], [2.544, 9.824, 8.28], [3.454, 4.271, 7.769], [0.261, 8.624, 12.062], [7.463, 6.754, 8.292], [5.578, 3.134, 12.263], [7.926, 2.157, 11.538], [3.888, 0.28, 6.286], [4.923, 3.544, 5.707], [3.332, 8.754, 9.268], [9.679, 10.195, 7.562], [1.426, 7.936, 19.697], [2.749, 2.435, 21.925], [0.024, 2.427, 22.12], [4.153, 7.677, 22.416], [2.782, 0.678, 23.876], [8.033, 0.679, 23.877], [2.822, 7.335, 15.086], [6.149, 5.727, 18.088], [0.017, 5.924, 22.125], [8.027, 4.178, 23.891], [1.381, 4.247, 20.035], [6.602, 7.799, 19.572], [3.737, 5.795, 18.562], [2.342, 9.826, 15.178], [9.4, 4.174, 22.416], [2.777, 4.176, 23.886], [0.343, 0.672, 23.935], [6.814, 9.932, 17.748], [2.741, 5.921, 21.928], [6.316, 2.47, 18.293], [7.991, 5.922, 21.93], [7.745, 6.021, 19.743], [8.0, 2.438, 21.93], [0.024, 9.422, 22.117], [2.979, 2.587, 15.073], [3.852, 7.675, 20.324], [1.491, 2.426, 23.508], [8.03, 7.675, 23.881], [8.988, 7.64, 20.3], [5.589, 7.682, 23.945], [4.881, 7.493, 18.523], [8.02, 9.405, 19.658], [5.911, 7.642, 16.697], [9.182, 4.188, 20.219], [4.153, 4.178, 22.415], [6.742, 2.43, 23.513], [5.27, 9.426, 22.124], [6.634, 4.233, 20.062], [9.229, 0.722, 20.031], [4.579, 8.717, 14.939], [8.806, 5.692, 18.061], [3.873, 3.998, 20.348], [3.93, 0.734, 20.292], [0.339, 7.675, 23.94], [5.042, 4.046, 18.71], [5.593, 0.678, 23.938], [9.405, 7.673, 22.413], [5.586, 4.178, 23.944], [5.226, 0.765, 18.584], [4.159, 0.68, 22.412], [2.778, 7.675, 23.883], [6.737, 5.927, 23.516], [5.274, 2.43, 22.123], [7.747, 2.49, 19.765], [5.267, 5.93, 22.129], [2.718, 9.5, 19.837], [2.748, 9.425, 21.927], [2.3, 6.064, 19.881], [0.865, 7.99, 17.644], [2.823, 7.764, 17.085], [1.49, 9.422, 23.508], [7.283, 9.486, 15.095], [8.0, 9.425, 21.928], [2.422, 2.429, 19.87], [0.336, 4.174, 23.942], [9.41, 0.674, 22.41], [6.74, 9.427, 23.51], [1.35, 0.539, 20.188], [10.226, 1.028, 16.795], [1.486, 5.922, 23.512], [6.706, 0.628, 19.996], [10.44, 4.29, 18.567], [4.727, 4.296, 16.575], [4.703, 6.232, 14.969], [8.634, 5.253, 16.599], [6.14, 9.418, 16.161], [3.786, 2.313, 18.359], [3.827, 10.228, 14.698], [1.559, 9.987, 18.057], [3.876, 10.217, 12.896], [2.158, 5.306, 15.165], [0.684, 5.574, 15.742], [8.334, 2.19, 15.335], [0.217, 0.48, 18.704], [0.599, 2.244, 18.77], [7.366, 5.399, 15.669], [0.883, 6.053, 18.297], [9.694, 9.392, 18.369], [2.97, 3.886, 16.01], [8.791, 2.949, 17.949], [1.815, 3.721, 17.202], [0.641, 7.14, 15.79], [4.275, 9.446, 18.478], [4.974, 0.387, 16.028], [10.01, 4.492, 16.184], [9.468, 2.488, 16.383], [5.81, 5.807, 16.168]]}, "structure_after_r2SCAN": {"cell_angstrom": [10.5, 10.5, 29.0], "elements": "O Si O O Si O O O O O O O Si Si O O Si Si O O Si O O O O O O Si Si O Si Si O Si Si Si O Si O O O Si Si O O O O O Si Si O O Si Si O O O O O O Si O O O O Si O O O O Si O O O O Hf O O Hf O O O O O O O Hf O O O O O O Hf O O O O Hf O O O Hf Hf O O Hf Hf O O O O O O O O Hf O Hf O Hf Hf O Hf O Hf O Hf O Hf Hf O Hf O O Hf O Hf Hf O O Hf O Hf O O Be V O V O O O Be O V O O O O V O O O O O O V V", "tags": "1110101000100111000001001001111110110001010111110001001000010100101100101222221122111122212121221122121111222111111212221222212121112121222112111111111111111111111111111", "positions_angstrom": [[2.33, 5.222, 9.934], [1.614, 7.766, 11.853], [10.37, 1.624, 10.594], [10.174, 3.996, 5.055], [6.253, 1.878, 11.54], [6.128, 1.006, 5.532], [5.732, 1.737, 10.002], [4.032, 7.667, 8.156], [0.287, 7.834, 7.37], [8.171, 8.088, 7.72], [5.959, 0.388, 12.089], [9.475, 1.37, 5.446], [5.433, 10.312, 6.427], [3.181, 4.012, 9.285], [9.781, 8.469, 9.702], [8.776, 10.172, 11.392], [9.619, 8.668, 8.12], [2.504, 10.096, 6.688], [2.319, 4.42, 5.433], [2.261, 8.677, 5.886], [0.765, 8.012, 5.826], [6.811, 7.065, 9.722], [1.303, 0.606, 6.315], [10.314, 9.224, 5.215], [8.284, 7.562, 11.756], [5.412, 8.695, 6.109], [7.575, 3.194, 5.356], [2.046, 5.026, 11.518], [4.965, 9.654, 11.695], [4.597, 4.115, 10.086], [6.761, 7.127, 11.328], [8.826, 1.13, 10.702], [10.259, 4.022, 9.601], [4.936, 7.294, 6.852], [4.982, 4.538, 11.61], [0.752, 2.949, 10.321], [6.409, 2.52, 7.659], [6.594, 1.3, 8.72], [6.242, 6.45, 7.299], [2.164, 2.718, 9.491], [8.523, 5.543, 8.278], [9.373, 8.682, 11.26], [10.264, 0.127, 6.099], [8.112, 1.063, 9.241], [1.26, 3.617, 11.733], [2.554, 7.722, 13.152], [6.144, 5.668, 11.756], [5.742, 8.245, 11.9], [9.132, 2.937, 5.763], [0.816, 5.0, 5.687], [6.099, 10.469, 7.91], [2.364, 8.094, 10.411], [6.217, 2.586, 6.034], [9.75, 4.507, 8.152], [1.064, 6.223, 11.874], [9.269, 3.171, 7.367], [0.504, 5.069, 7.285], [4.152, 6.164, 5.975], [0.719, 6.55, 5.122], [4.415, 9.58, 10.158], [3.755, 4.588, 6.206], [3.538, 5.054, 12.245], [2.544, 9.824, 8.28], [3.454, 4.271, 7.769], [0.275, 8.646, 12.062], [7.463, 6.754, 8.292], [5.523, 3.14, 12.267], [7.867, 2.118, 11.578], [3.888, 0.28, 6.286], [4.923, 3.544, 5.707], [3.334, 8.745, 9.246], [9.679, 10.195, 7.562], [1.731, 7.08, 19.175], [3.031, 1.684, 21.406], [0.306, 1.675, 21.601], [4.435, 6.925, 21.896], [3.064, -0.073, 23.357], [8.315, -0.073, 23.358], [3.228, 6.644, 14.649], [6.548, 5.0, 17.54], [0.299, 5.172, 21.606], [8.309, 3.426, 23.372], [1.674, 3.448, 19.56], [6.911, 7.011, 19.152], [4.127, 5.096, 17.973], [2.478, 9.956, 15.141], [9.682, 3.422, 21.897], [3.059, 3.424, 23.367], [0.625, -0.08, 23.416], [7.073, 9.104, 17.338], [3.023, 5.17, 21.409], [6.62, 1.715, 17.81], [8.273, 5.17, 21.411], [8.095, 5.267, 19.234], [8.282, 1.686, 21.411], [0.306, 8.67, 21.598], [3.732, 1.679, 14.451], [4.148, 6.912, 19.811], [1.773, 1.675, 22.989], [8.312, 6.923, 23.362], [9.303, 6.876, 19.775], [5.871, 6.93, 23.426], [5.256, 6.79, 18.062], [8.282, 8.661, 19.122], [6.173, 6.952, 16.192], [9.464, 3.462, 19.721], [4.435, 3.426, 21.896], [7.024, 1.678, 22.994], [5.552, 8.675, 21.605], [6.924, 3.502, 19.545], [9.538, -0.018, 19.45], [4.616, 8.388, 14.742], [9.202, 4.986, 17.55], [4.145, 3.352, 19.808], [4.189, -0.055, 19.782], [0.621, 6.923, 23.421], [5.369, 3.318, 18.184], [5.875, -0.074, 23.419], [9.687, 6.921, 21.894], [5.868, 3.426, 23.425], [5.521, 0.01, 18.09], [4.441, -0.072, 21.893], [3.06, 6.923, 23.364], [7.019, 5.175, 22.997], [5.556, 1.679, 21.604], [8.014, 1.733, 19.264], [5.549, 5.178, 21.61], [2.956, 8.708, 19.313], [3.03, 8.674, 21.408], [2.692, 5.227, 19.335], [1.054, 7.12, 17.163], [2.989, 7.066, 16.538], [1.772, 8.67, 22.989], [7.337, 8.922, 14.564], [8.282, 8.673, 21.409], [2.715, 1.649, 19.349], [0.618, 3.422, 23.423], [9.692, -0.078, 21.891], [7.022, 8.675, 22.991], [1.612, -0.198, 19.63], [10.397, 0.193, 16.346], [1.768, 5.17, 22.993], [7.022, -0.113, 19.528], [10.734, 3.501, 18.131], [5.152, 3.577, 16.016], [5.088, 5.595, 14.471], [9.077, 4.556, 16.079], [6.251, 8.796, 15.688], [4.133, 1.587, 17.926], [3.918, 10.16, 14.565], [1.77, 9.148, 17.561], [3.785, 9.938, 12.78], [2.538, 4.521, 14.667], [1.08, 4.74, 15.283], [8.607, 1.508, 14.873], [0.464, -0.302, 18.135], [0.982, 1.516, 18.115], [7.796, 4.786, 15.172], [1.324, 5.153, 17.736], [9.95, 8.583, 17.865], [3.51, 3.106, 15.33], [9.07, 2.206, 17.479], [2.488, 2.83, 16.533], [0.847, 6.265, 15.339], [4.518, 8.678, 17.97], [5.315, -0.102, 15.888], [10.419, 3.635, 15.748], [9.749, 1.729, 15.928], [6.228, 5.16, 15.672]]}, "run_times": ["melt and quench of 2 cells with the learned potential PET-MAD, 64 runs (169 atoms): 3,076 to 5,686 s each on 4 vCPUs (AMD EPYC, Intel Xeon).", "r²SCAN relaxation, 127 runs (169 atoms): 107 to 1,197 s each on 16 vCPUs (AMD EPYC, Intel Xeon).", "HSE06 single point, 4 runs (169 atoms): 589 to 665 s each on 16 vCPUs (AMD EPYC)."]}